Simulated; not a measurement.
{"formula": "Ag3SeF", "space_group": "R3", "property": "relaxed structure and formation energy", "method": {"name": "r²SCAN", "program": "dft", "known_error": "On compounds other than oxides and halides in our tests, it missed measured formation enthalpies by 0.06 eV per atom and volumes by 1.6% on average. Its competing phases and elements may have used any of our builds. Put on one zero, their energies agreed within 0.13 meV per atom in nine of ten, but about one magnetic run in fifty ended in another state."}, "notes": ["A learned potential took the relaxation's first steps, and DFT finished it. No distortion of lower symmetry was looked for, except any that an order of spins or orbitals brings, so the crystal may be unstable against one.", "The hull is built from a list of measured and predicted phases of these elements, in the same method. Most of those were relaxed by a learned potential and then loosely by DFT, which in a few left the potential's cell as it was.", "In our tests the cohesive energies of 22 transition metals missed by 0.4 eV per atom on average, and a compound carries its elements' errors in proportion.", "The formation energy is relative to fcc Ag, trigonal Se and F₂ molecules.", "r²SCAN puts Cu's and Ag's filled d levels too high, so such a compound's gap is typically 0.6 to 1.1 eV too narrow, and can close."], "caution": "Some of these results are doubtful; see the notes after them.", "structure": {"cell": {"a": 6.363, "c": 8.648}, "sites": [["Ag", "9b", 0.0249, 0.2753, 0], ["Se", "3a", 0, 0, 0.7688], ["F", "3a", 0, 0, 0.3566]], "relaxed_in": "r²SCAN", "before_relaxation": {"source": "a calculated one, made by putting other elements into a structure from the Materials Project or the Crystallography Open Database and relaxing it with the learned potential PET-OMat", "space_group": "R3", "cell": {"a": 6.386, "c": 8.987}, "sites": [["Ag", "9b", 0.018, 0.2749, 0], ["Se", "3a", 0, 0, 0.7784], ["F", "3a", 0, 0, 0.3683]]}}, "values": {"formation_energy_eV_per_atom": -0.531, "energy_above_hull_meV_per_atom": 42, "cohesive_energy_eV_per_atom": 2.93, "band_gap_eV": 0.63, "gap_is_direct": false, "least_direct_gap_eV": 0.94, "density_g_per_cm3": 6.93, "volume_Å3_per_atom": 20.22, "magnetic_order": "none", "dimensions_of_bonding": 3, "is_polar": true, "nearest_neighbours_Å": {"Ag–F": 2.28, "Ag–Se": 2.61}, "neighbours": {"Ag": "1 F at 2.28 Å, 2 Se at 2.61 and 2.64 Å and 4 Ag (2 at 2.91 and 2 at 2.99 Å)", "Se": "6 Ag (3 at 2.61 and 3 at 2.64 Å)", "F": "3 Ag at 2.28 Å"}, "lowest_mixture_of_other_formulas": [{"formula": "Ag2Se", "space_group": "P2_12_12_1", "share_of_atoms": 0.4, "formation_energy_eV_per_atom": -0.132, "structure_is_from": "the Materials Project"}, {"formula": "Ag3SeF2", "space_group": "Immm", "share_of_atoms": 0.4, "formation_energy_eV_per_atom": -0.848, "structure_is_from": "Alexandria"}, {"formula": "Ag2F", "space_group": "P-3m1", "share_of_atoms": 0.2, "formation_energy_eV_per_atom": -0.847, "structure_is_from": "the Materials Project"}], "energy_above_that_mixture_meV_per_atom": 31}, "notes_on_the_results": {"notes": ["With a gap as narrow as this crystal's, r²SCAN can put the wrong valley lowest, as it does in Ge.", "Through its 2 Se and 1 F, Ag shares corners with 12 Ag (Ag–Se/F–Ag 68 to 126°).", "The crystal lies 42 meV per atom above another structure of this formula, one from OQMD in space group P2_1/c. That structure has a formation energy of −0.573 eV per atom and 19.2 Å³ per atom, and is listed with 20 atoms in its primitive cell. On its own mesh of k-points, that structure's gap is 0.2 eV in r²SCAN (a full calculation, which looks between those k-points, may find it up to 1 eV narrower, or closed).", "No moments survive from a start with parallel spins.", "The band gap is indirect, from the zone-boundary point k = (0.5, 0, 0.5) to Γ. The least direct gap lies at Γ. Here k is in the reciprocal axes of the conventional cell."]}, "run_times": {"relaxation_and_ground_state": ["r²SCAN single point, 2 runs (5 atoms): 11 s (108 k-points, spin-polarised) and 17 s (432 k-points) on 4 vCPUs (Intel Xeon).", "r²SCAN relaxation (5 atoms, 196 k-points, 7 steps): 21 s on 4 vCPUs (Intel Xeon 6975P-C).", "r²SCAN single point with band energies, 2 runs (5 atoms, 250 k-points): 7 s (bands at 32 k-points) and 24 s (bands at 246 k-points) on 4 vCPUs.", "Together these used 5.3 vCPU-minutes."]}}